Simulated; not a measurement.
{"formula": "La2Ir4CuGa3", "space_group": "P-4m2", "property": "Mössbauer parameters", "of": {"nucleus": "193Ir"}, "method": {"name": "r²SCAN", "program": "dft", "known_error": "These runs use's own PAW data, which differ from the ground state's."}, "notes": ["Spin–orbit coupling is left out, which can move the gradients at and beside Ir. In our tests it moved some heavy elements' by next to nothing, and Bi's in Bi₂Se₃ by over half."], "structure": {"cell": {"a": 4.24, "c": 10.34}, "sites": [["La", "2g", 0, 0.5, 0.2484], ["Ir", "1a", 0, 0, 0], ["Ir", "1b", 0.5, 0.5, 0], ["Ir", "2g", 0, 0.5, 0.6346], ["Cu", "1c", 0.5, 0.5, 0.5], ["Ga", "1d", 0, 0, 0.5], ["Ga", "2g", 0, 0.5, 0.8749]], "relaxed_in": "r²SCAN", "starting_structure": "a calculated one from the Alexandria database"}, "values": {"sites": {"Ir1": {"isomer_shift_mm_per_s": -0.03, "quadrupole_splitting_mm_per_s": 4.44, "Vzz_1e21_V_per_m2": 28.8, "asymmetry": 0, "Vzz_axis": "along c"}, "Ir2": {"isomer_shift_mm_per_s": 0.0, "quadrupole_splitting_mm_per_s": 4.5, "Vzz_1e21_V_per_m2": 29.2, "asymmetry": 0, "Vzz_axis": "along c"}, "Ir3": {"isomer_shift_mm_per_s": 1.16, "quadrupole_splitting_mm_per_s": -2.84, "Vzz_1e21_V_per_m2": -17.9, "asymmetry": 0.41, "Vzz_axis": "along c (towards a neighbouring Ga)"}}, "mean_isomer_shift_mm_per_s": 0.57}, "ground_state": {"method": "r²SCAN", "program": "dft", "energy_above_hull_meV_per_atom": 43, "magnetic_order": "none"}, "notes_on_the_results": {"notes": ["The parameters are for atoms at rest. Velocities are for the γ ray of 73 keV. The splitting has the sign of eQVzz, for the ground level's tabulated quadrupole moment Q of +751 mb (Stone, IAEA, INDC(NDS)-0833, 2021). A site's number counts its element's sites in the structure's order.", "By Löwdin's projections in the DFT code, Ir1's d orbitals hold 8.11 electrons, and dxy + dx²−y² − (dxz + dyz)/2 − dz² is −0.13, with z along the axis of Vzz; Ir2's d orbitals hold 8.11 electrons, and dxy + dx²−y² − (dxz + dyz)/2 − dz² is −0.14, with z along the axis of Vzz; Ir3's d orbitals hold 8.23 electrons, and dxy + dx²−y² − (dxz + dyz)/2 − dz² is +0.03, with z along the axis of Vzz. These counts move charge from anions to cations, so they compare only between sites with like neighbours, and to about 0.03 electron. A positive imbalance makes Vzz more positive, but uneven p orbitals, which aren't counted, often outweigh it.", "The isomer shift is against Ir metal, from the density at the nucleus by a straight line that is fitted to the measured shifts of 7 sites. So few sites make the known error itself unsure, and five of them are complex ions, which we calculated in salts of our own choice."]}, "run_times": {"this_property": ["r²SCAN single point with electric field gradients (10 atoms, 2,250 k-points): 2.9 min on 4 vCPUs (Intel Xeon).", "r²SCAN single point with electric field gradients on a coarser k-mesh as a check (10 atoms, 968 k-points): 83 s on 4 vCPUs (Intel Xeon).", "r²SCAN single point (10 atoms, 486 k-points): 58 s on 4 vCPUs (AMD EPYC).", "Together these used 21 vCPU-minutes."]}}